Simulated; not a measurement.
{"property": "core-level binding energies and their shifts (XPS)", "surface": "bare Al(111)", "species": "XeF2 (xenon difluoride), after a reaction on the surface. It is split into Xe (with no bond to the surface) and 2 × F (bonded to the surface's Al). Within the adsorbate 2 Xe–F bonds opened.", "structure_from": "r²SCAN+rVV10 in our DFT code relaxed it, after a search with a learned potential. That search was for the whole adsorbate and met this product on the way, so other products may lie lower, and the barrier to it wasn't calculated. In that functional it lies at -7.21 eV from the clean slab and the free adsorbate.", "series": ["Core levels of the products of the adsorption of fluorinating gases on bare Al(111), changing the gas", "Core levels of the products of the adsorption of XeF2 on the close-packed faces of bare metals, changing the metal"], "slab": "The slab was cut from the bulk crystal, with 4 atomic layers. The lowest 2 are held at the bulk's places. Here its cell has 64 Al, Xe and 2 F in all, on 1.10 nm², which makes 0.91 of the added species per nm².", "definition": "A binding energy is the energy that takes one electron out of that atom's core shell, with the other electrons relaxed and the nuclei held, as in the main line of an X-ray photoelectron spectrum (XPS). It counts from the Fermi level. For a shift from a gas, the clean face's work function is added. A shift is this line less the other, so that a positive one is a higher binding energy. Its initial-state part is the change in the depth of the shell's Kohn–Sham level without a hole, and its final-state part is the rest, which is negative where the hole is better screened. Satellites, multiplets and vibrations are left out.", "method": "Plane-wave PAW DFT in VASP 6.6.1, in r²SCAN, RPBE and PBEsol, all on that one structure, with a cutoff of 450 eV, real-space projectors, Gaussian smearing of 0.15 eV, a Γ-centred 3×3 mesh, and the Coulomb kernel cut off across the vacuum. The PAW files are Al_GW, Xe_GW and F. Each energy is the difference of two self-consistent total energies, with and without the hole (ΔSCF). The hole is spherical and has no spin, and the rest of the core is frozen. The runs have no spin. The electron goes to the Fermi level. Our own classical correction, for a charge and its mirror image with the calculated dipole, takes out the repulsion of the hole's periodic images. Charges are Bader's, from critic2, and count the hole's own. They're only a rough guide to a shift, since a hole makes its atom's basin swell, and the border between two atoms of one element moves easily. So a species' gain of Bader electrons overstates what the hole draws from the slab, most of all where its atom is bonded to the surface. A bond here is a distance within about 0.4 Å of the sum of two covalent radii.", "scale": "The calculation gives only differences, so each functional is made to match one measured line of each element, which no shift depends on: F 1s at 694.31 eV in HF gas (as given by Beach, 1985); Xe 3d5/2 at 676.7 eV in Xe gas (as given by Schippers et al., 2014); Al 2p3/2 at 72.7 eV from the Fermi level in aluminium (as given by Preobrajenski et al., 2021).", "known_errors": "Our lab check was on faces of metals, clean and with atoms or small molecules. r²SCAN missed 19 measured shifts of the substrate's own top atoms by 0.07 eV on average, or 20% of their mean size (RPBE by 0.06 eV and PBEsol by 0.06 eV), and by 0.1 at most, and had the right sign in 15 of the 15 of 0.2 eV or more. It missed 34 binding energies by 0.20 eV on average, or 0.05% (RPBE by 0.26 eV and PBEsol by 0.27 eV), and by 0.7 at most. In a change of those from one species or surface to another it missed by 0.29 eV, or 23% of the changes' mean size. That met our own marks. It had no case like this one, with such a species on this sort of substrate, so these values' errors may be larger. On the molecules by which we chose the PAW files, r²SCAN's shifts differed on average from those of all-electron PySCF, whose whole core relaxes, by 0.03 eV for F (3%; 8 molecules; 0.01 eV in the final-state part alone), 0.04 eV for Xe (1%; 2 molecules; 0.05 eV in the final-state part alone) and 0.15 eV for Al (6%; 6 molecules; 0.09 eV in the final-state part alone). In tests on Al, Cu or Ru, a line moved by 0.02 eV on average and 0.07 at most with the holes twice as far apart, at the same coverage (6 holes, in PBEsol); by 0.01 eV on average and 0.02 at most with a finer k-mesh (6 holes, in PBEsol); by 0.04 eV on average and 0.14 at most with a cutoff of 600 eV and exact projectors (6 holes, in r²SCAN). At the top of a tall species the holes' distance moved one by 0.11 eV. No thicker slab of a metal was tested. No shift of a surface species from a free molecule was checked against measurements, and such a one also has the error of the face's vacuum level. The lines are for this coverage, and include the field of the species in the other cells. In three PBEsol tests outside metals, a quarter of the coverage moved a line by 0.14 to 0.37 eV, or 14 to 27% of the species' change to the vacuum level. A line also depends on its structure: bonds 0.02 Å shorter moved one molecule's Hf 4f by 0.22 eV.", "substrate": {"about": "Its own lines are of a hole in a supercell of 64 atoms of the bulk crystal, at the slab's calculated lattice. The scales' crystals have lattices of their own, so even a pure metal's line can differ a little from the one that sets its scale.", "binding_energy_eV": {"Al 2p3/2": {"r²SCAN": 72.65, "RPBE": 72.64, "PBEsol": 72.64}}, "clean_face's_work_function_eV": {"r²SCAN": 4.07, "RPBE": 3.97, "PBEsol": 4.1}, "work_function_with_the_species_in_r²SCAN_eV": 4.81}, "lines": [{"line": "F 1s", "atom": "F1", "which_is": "F, bonded to Al of the surface", "atoms_like_it_with_itself": 2, "bond_lengths_ang": {"surface Al": [1.68]}, "height_over_the_clean_face's_outermost_heavy_atom_ang": 2.1, "binding_energy_eV": {"r²SCAN": 683.82, "RPBE": 683.79, "PBEsol": 683.91}, "shifts": [{"from": "free XeF2's F bonded to Xe", "eV": {"r²SCAN": -3.46, "RPBE": -3.52, "PBEsol": -3.45}, "initial-state_part_in_r²SCAN_eV": -1.68, "final-state_part_in_r²SCAN_eV": -1.78}], "in_r²SCAN": {"bader_charge_without_and_with_the_hole_e": [-0.89, -0.08], "species'_gain_of_bader_electrons_with_the_hole": 0.22, "correction_for_the_hole's_images_already_included_eV": -0.03}}, {"line": "Xe 3d5/2", "atom": "Xe2", "which_is": "Xe (which has no bond to the surface)", "atoms_like_it_with_itself": 1, "height_over_the_clean_face's_outermost_heavy_atom_ang": 3.8, "binding_energy_eV": {"r²SCAN": 670.25, "RPBE": 670.31, "PBEsol": 670.23}, "shifts": [{"from": "free XeF2's Xe bonded to 2 F", "eV": {"r²SCAN": -5.3, "RPBE": -5.19, "PBEsol": -5.15}, "initial-state_part_in_r²SCAN_eV": -3.71, "final-state_part_in_r²SCAN_eV": -1.59}], "in_r²SCAN": {"bader_charge_without_and_with_the_hole_e": [0.01, 0.88], "species'_gain_of_bader_electrons_with_the_hole": 0.19, "correction_for_the_hole's_images_already_included_eV": -0.29}}, {"line": "Al 2p3/2", "atom": "Al3", "which_is": "surface Al bonded to 6 Al, and to F of the species", "atoms_like_it_with_itself": 2, "bond_lengths_ang": {"Al": [2.86, 2.86, 2.87, 2.87, 2.87, 2.87], "species F": [1.68]}, "height_over_the_clean_face's_outermost_heavy_atom_ang": 0.4, "binding_energy_eV": {"r²SCAN": 72.94, "RPBE": 72.96, "PBEsol": 72.94}, "shifts": [{"from": "the substrate's own line", "eV": {"r²SCAN": 0.29, "RPBE": 0.32, "PBEsol": 0.3}, "initial-state_part_in_r²SCAN_eV": 0.02, "final-state_part_in_r²SCAN_eV": 0.27}], "in_r²SCAN": {"bader_charge_without_and_with_the_hole_e": [1.03, -0.14], "correction_for_the_hole's_images_already_included_eV": 0.0}}], "agreement_of_the_functionals": {"shifts_whose_sign_they_agree_on": 3, "shifts_whose_sign_they_disagree_on": 0, "their_mean_span": "0.08 eV, or 3% of the shifts' mean size"}, "clean_face's_top_atoms'_binding_energies_in_r²SCAN_eV": ["Al bonded to 9 Al, 0.0 Å deep: 72.58", "Al bonded to 12 Al, 2.3 Å deep: 72.63"], "structure": {"about": "In Å, with z along the outward normal. The atoms with lines are numbered, and the rest of the species and the slab's nearest atoms follow.", "cell_ang": [[11.281, 0.0, 0.0], [-5.641, 9.77, 0.0], [0.0, 0.0, 21.0]], "atoms": ["F1 0.00 0.00 0.00", "Xe2 2.92 1.56 1.66", "Al3 2.81 4.88 -1.68", "F 2.81 4.87 0.00", "Al 0.00 0.00 -1.68", "Al 1.39 2.45 -2.15", "Al 4.21 7.33 -2.14", "Al -0.02 4.88 -2.10", "Al 4.24 2.43 -2.12", "Al 1.39 7.34 -2.10", "Al 5.65 4.87 -2.11", "Al 1.43 5.68 -4.38", "Al 4.21 5.67 -4.38", "Al 2.83 3.27 -4.39", "Al -1.43 2.45 -2.10", "Al 7.06 7.31 -2.11", "Al 8.47 9.75 -2.12", "Al 2.80 9.76 -2.10"]}, "run_times": ["the ground state of a slab in VASP, in PBEsol and then RPBE and then r²SCAN (67 atoms): 518 s on 16 vCPUs (Intel Xeon).", "a core hole of a slab in VASP, in PBEsol and then RPBE and then r²SCAN, 3 runs (67 atoms): 424 to 514 s each on 16 vCPUs (AMD EPYC, Intel Xeon)."]}